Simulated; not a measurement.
{"formula": "Ga8As7N", "space_group": "F-43m", "property": "a calculation that gave no result", "of": {"calculation": "the study of a defect", "settings": {"put": "vacancy", "on": "N", "light": true}}, "method": {"name": "the study of a defect, for the crystal as relaxed in r²SCAN", "program": "dft"}, "caution": "The crystal's structure or ground state is in some doubt; see the notes after the results.", "structure": {"cell": {"a": 11.057}, "sites": [["Ga", "16e", 0.1259, 0.1259, 0.1259], ["Ga", "16e", 0.6107, 0.6107, 0.6107], ["As", "4a", 0, 0, 0], ["As", "24g", 0.501, 0.25, 0.25], ["N", "4b", 0.5, 0.5, 0.5]], "relaxed_in": "r²SCAN", "starting_structure": "an ordered model of a disordered alloy, made by putting other elements into a structure from the Materials Project or the Crystallography Open Database and relaxing it with the learned potential PET-OMat"}, "ground_state": {"method": "r²SCAN", "program": "dft", "energy_above_hull_meV_per_atom": 135, "magnetic_order": "none"}, "notes_on_the_results": {"notes": ["The crystal has no gap in HSE06, so its defects have no levels.", "The remaining notes are on the crystal's structure and ground state.", "The ground state's bands, in r²SCAN, touch or overlap only slightly, and that functional can close a real gap."]}, "run_times": {"this_calculation": ["r²SCAN single point, 2 runs (16 atoms): 7 s (3×3×3 k-mesh) and 34 s (7×7×7 k-mesh) on 4 vCPUs.", "HSE06 single point with band energies (16 atoms, 4×4×4 k-mesh, bands at 3 k-points): 2.0 min on 16 vCPUs (AMD EPYC).", "Together these used 35 vCPU-minutes."]}}